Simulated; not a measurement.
{"material": "amorphous SiO₂/largely crystalline HfO₂ with an oxide layer of 75% Ba and 25% La", "family": "dipole layers between amorphous silica and largely crystalline hafnia", "design": {"dopant": "Ba", "codopant": "La", "share": 25}, "added_cations_1e14_per_cm2": {"Ba": 5.44, "La": 1.81}, "method": "Learned potentials made this structure. NEP89 quenched the two films, and PET-MAD relaxed them, and then, with every mass set to 25 u, melted the middle of the stack at 5000 K, held it at 3200 K for 4.5 ps, cooled it to 1400 K in 9 ps and then to 100 K, and relaxed it. r²SCAN at 500 eV (PAW, Γ point, dipole correction) then relaxed it for up to 12 steps, towards 0.12 eV/Å. Atoms tagged 0 stayed where the potentials put them, and those tagged 2 moved as one body. The undoped stacks' and crystalline oxides' values were calculated beforehand in the DFT code, with the same PAW files. A threshold shift is the vacuum step of a blank, which is the same stack with a layer of HfO₂, less this stack's.", "check_against_measurements": "This method missed its check: for six elements, differences between mean shifts were 0.32 V off, where 0.25 was allowed and predicting no change gives 0.44. That supports a large change's direction, and not its size. The other quantities are unchecked. No measured shift was compared for Ba.", "limits": "There is no silicon channel, gate metal or fixed charge, and the layer was put at the interface by hand. The potentials have no explicit long-range electrostatics. PET-MAD's energies favour large dipoles more than r²SCAN's do, so it probably exaggerates differences between layers. The slab's free faces can set its gap. The melt's height is fixed by an assumed volume for each oxide, which the added thickness mostly repeats.", "note": "This is one small glass. Its step scatters from glass to glass by 0.6 to 1.2 V, depending on the layer, so only the mean of many is a prediction. A state's shares are as the DFT code divides it among the atoms, and another division would give other shares.", "zero_of_the_shifts": "The blank only adds HfO₂ to HfO₂, which should shift nothing, yet its vacuum step lies 0.26 ± 0.05 V from that of the stack with no layer, for an unknown cause. So the zero of these shifts is unsure by about that much, and those from the blank were mostly more negative than the measured ones.", "threshold_shift_of_all_cells_V": {"mean": -1.266, "standard_error": 0.076, "cells": 128, "mean_from_the_stack_with_no_layer": -1.001}, "r2SCAN": {"vacuum_step_hafnia_less_silica_eV": 1.603, "slab_gap_eV": 2.707, "highest_filled_state_shares": {"Si": 0.0, "O": 0.95, "Hf": 0.04, "Ba": 0.0, "La": 0.0}, "lowest_empty_state_shares": {"Si": 0.17, "O": 0.72, "Hf": 0.0, "Ba": 0.11, "La": 0.0}, "threshold_shift_V": -3.907, "largest_force_left_eV_per_angstrom": 0.332, "dopants": {"Ba": {"effective_coordination_number": 5.66, "oxygen_bond_angstrom": 2.713, "share_of_its_oxygens_on_Si": 0.67, "share_of_its_oxygens_on_Hf": 0.52}, "La": {"effective_coordination_number": 5.03, "oxygen_bond_angstrom": 2.416, "share_of_its_oxygens_on_Si": 0.6, "share_of_its_oxygens_on_Hf": 0.4}}, "Si_O_Si_bridges": 39, "oxygens_on_one_Si": 18, "O_O_bonds": 0}, "structure_from_the_learned_potentials": {"cell_angstrom": [10.5, 10.5, 30.0], "elements": "Si O Si Si Si O O Si O O Si O O O O O Si O Si O O O O Si O Si Si O O O O Si O O O Si Si Si O O O Si Si Si Si O Si O O O O O O Si O O Si O O O O O O O O O Si O O Si O O Hf Hf O O O O Hf O Hf O O O O O O O Hf O O O O Hf Hf O O O Hf Hf O O Hf Hf O O O Hf O O O O O O O Hf Hf O Hf O O O O O O O O Hf O Hf O Hf Hf O O Hf O Hf O Hf O Hf Hf O O O O O O Ba O O Ba La La Ba O Ba O Ba Ba", "tags": "00010100000110000111010101100011010000111011011010101100001101001110101121222121112211121121222212212221221122112221221111221112121121122122111111111111111111111", "positions_angstrom": [[4.517, 4.554, 6.403], [3.075, 4.313, 7.096], [4.161, 9.939, 6.42], [4.661, 10.091, 14.323], [8.043, 7.101, 6.486], [4.31, 0.366, 10.426], [4.951, 3.144, 5.746], [3.866, 0.668, 8.901], [1.1, 3.578, 8.763], [8.564, 9.489, 8.852], [5.426, 1.963, 6.763], [9.902, 3.319, 10.7], [10.477, 2.583, 15.757], [9.339, 2.092, 8.491], [1.422, 2.11, 6.656], [8.844, 5.83, 5.889], [1.598, 0.598, 7.236], [5.302, 10.442, 12.752], [3.128, 4.933, 13.034], [6.756, 9.658, 10.614], [9.036, 8.365, 6.548], [1.602, 5.483, 12.613], [6.899, 2.22, 7.329], [4.465, 4.776, 15.779], [2.257, 0.732, 8.715], [5.326, 6.808, 11.414], [8.31, 9.104, 10.431], [7.51, 6.721, 7.983], [4.508, 1.939, 8.117], [8.569, 0.456, 6.594], [7.016, 9.624, 17.141], [0.64, 6.9, 12.644], [5.689, 4.797, 7.51], [1.033, 7.542, 11.207], [2.621, 10.382, 6.201], [6.006, 6.187, 8.282], [9.541, 4.578, 6.605], [8.461, 1.982, 7.11], [4.662, 8.299, 11.226], [5.561, 6.177, 9.869], [9.216, 9.634, 11.605], [9.264, 9.726, 7.384], [9.545, 1.994, 14.581], [8.741, 6.716, 17.498], [1.624, 3.633, 7.21], [3.28, 5.195, 14.622], [8.704, 3.334, 11.871], [5.227, 0.574, 5.948], [5.564, 8.834, 14.803], [0.638, 4.596, 6.346], [9.472, 6.634, 12.727], [5.017, 7.252, 7.561], [10.188, 0.563, 14.122], [5.306, 9.82, 11.25], [9.304, 4.631, 8.238], [4.519, 5.859, 5.412], [5.155, 7.275, 5.935], [0.322, 10.137, 7.429], [3.076, 10.013, 14.238], [0.882, 7.869, 13.877], [6.736, 7.377, 5.551], [7.53, 7.102, 16.527], [4.384, 8.617, 5.514], [4.37, 9.854, 8.06], [8.316, 7.433, 10.46], [8.117, 4.844, 11.508], [8.214, 6.422, 11.72], [8.979, 3.137, 6.088], [4.108, 5.956, 12.061], [10.008, 3.449, 9.123], [6.688, 6.817, 12.294], [4.724, 6.276, 16.341], [3.663, 2.971, 23.068], [1.903, 6.455, 20.318], [8.906, 1.56, 22.582], [3.665, 1.598, 24.542], [1.916, 4.089, 22.766], [3.746, 7.975, 20.789], [0.164, 2.974, 23.063], [7.157, 2.758, 20.98], [5.337, 1.33, 20.482], [5.456, 5.142, 18.922], [5.412, 1.56, 22.582], [3.661, 6.858, 24.513], [0.208, 0.196, 20.776], [9.48, 3.085, 13.273], [8.927, 7.849, 18.77], [1.918, 9.345, 22.754], [5.395, 6.558, 20.434], [3.565, 0.235, 20.626], [7.164, 4.419, 24.586], [1.81, 7.989, 18.965], [3.66, 4.416, 24.588], [0.167, 8.228, 23.034], [5.412, 5.567, 24.152], [8.912, 4.086, 22.771], [5.391, 10.448, 18.958], [3.67, 9.654, 24.572], [8.917, 0.304, 24.16], [0.185, 9.308, 19.39], [5.412, 4.086, 22.776], [0.166, 4.419, 24.581], [7.166, 8.225, 23.038], [5.644, 8.026, 16.697], [0.163, 6.858, 24.506], [5.409, 6.814, 22.56], [2.205, 2.564, 18.747], [8.928, 6.533, 20.494], [5.421, 9.343, 22.757], [1.916, 6.818, 22.556], [7.172, 0.277, 20.687], [8.384, 2.552, 18.703], [7.161, 1.6, 24.543], [0.168, 9.656, 24.572], [0.166, 1.6, 24.533], [8.943, 1.435, 20.424], [3.668, 8.226, 23.036], [7.161, 6.859, 24.515], [7.063, 3.991, 19.373], [3.776, 3.799, 16.871], [3.666, 5.426, 20.675], [0.116, 2.661, 20.843], [8.908, 6.815, 22.557], [7.17, 9.655, 24.577], [8.994, 10.4, 18.944], [2.239, 5.372, 18.614], [0.041, 8.0, 20.921], [1.915, 5.567, 24.145], [7.197, 5.439, 20.812], [7.161, 2.972, 23.069], [0.102, 5.512, 20.35], [7.175, 9.339, 19.261], [8.913, 5.566, 24.147], [1.805, 10.462, 18.759], [8.385, 5.436, 18.515], [5.419, 0.304, 24.161], [1.92, 1.562, 22.581], [3.667, 4.016, 19.044], [8.916, 9.344, 22.755], [1.919, 0.304, 24.158], [7.209, 8.004, 20.871], [1.884, 1.462, 20.398], [3.587, 9.264, 19.15], [5.531, 2.607, 18.861], [3.696, 2.76, 20.871], [3.864, 8.98, 17.146], [7.958, 1.705, 14.993], [5.604, 7.876, 18.837], [5.079, 0.965, 15.136], [2.342, 1.358, 16.284], [5.681, 4.022, 15.041], [10.153, 6.507, 16.815], [1.217, 10.144, 12.336], [6.703, 1.36, 16.928], [5.76, 2.525, 13.353], [0.103, 3.984, 17.965], [3.594, 3.471, 12.631], [2.374, 6.122, 9.917], [7.414, 2.414, 11.767], [2.056, 7.219, 16.21], [8.595, 9.043, 14.34]]}, "structure_after_r2SCAN": {"cell_angstrom": [10.5, 10.5, 30.0], "elements": "Si O Si Si Si O O Si O O Si O O O O O Si O Si O O O O Si O Si Si O O O O Si O O O Si Si Si O O O Si Si Si Si O Si O O O O O O Si O O Si O O O O O O O O O Si O O Si O O Hf Hf O O O O Hf O Hf O O O O O O O Hf O O O O Hf Hf O O O Hf Hf O O Hf Hf O O O Hf O O O O O O O Hf Hf O Hf O O O O O O O O Hf O Hf O Hf Hf O O Hf O Hf O Hf O Hf Hf O O O O O O Ba O O Ba La La Ba O Ba O Ba Ba", "tags": "00010100000110000111010101100011010000111011011010101100001101001110101121222121112211121121222212212221221122112221221111221112121121122122111111111111111111111", "positions_angstrom": [[4.517, 4.554, 6.403], [3.075, 4.313, 7.096], [4.161, 9.939, 6.42], [4.659, 10.705, 14.156], [8.043, 7.101, 6.486], [4.222, 0.454, 10.431], [4.951, 3.144, 5.746], [3.866, 0.668, 8.901], [1.1, 3.578, 8.763], [8.564, 9.489, 8.852], [5.426, 1.963, 6.763], [9.975, 3.332, 10.69], [10.477, 3.205, 15.665], [9.339, 2.092, 8.491], [1.422, 2.11, 6.656], [8.844, 5.83, 5.889], [1.598, 0.598, 7.236], [5.428, 10.963, 12.632], [3.018, 5.386, 12.935], [6.78, 10.222, 10.448], [9.036, 8.365, 6.548], [1.482, 5.876, 12.53], [6.899, 2.22, 7.329], [4.453, 5.466, 15.61], [2.257, 0.732, 8.715], [5.353, 6.98, 11.364], [8.254, 9.476, 10.453], [7.51, 6.721, 7.983], [4.508, 1.939, 8.117], [8.569, 0.456, 6.594], [6.936, 10.369, 16.877], [0.513, 7.305, 12.543], [5.689, 4.797, 7.51], [0.723, 7.75, 10.997], [2.621, 10.382, 6.201], [6.006, 6.187, 8.282], [9.541, 4.578, 6.605], [8.461, 1.982, 7.11], [5.012, 8.565, 11.297], [5.575, 6.279, 9.849], [9.2, 10.076, 11.542], [9.264, 9.726, 7.384], [9.575, 2.559, 14.51], [8.681, 7.523, 17.226], [1.624, 3.633, 7.21], [3.269, 5.83, 14.452], [8.803, 3.771, 11.79], [5.227, 0.574, 5.948], [5.519, 9.415, 14.596], [0.638, 4.596, 6.346], [9.366, 7.07, 12.845], [5.017, 7.252, 7.561], [10.24, 1.134, 14.074], [5.411, 10.146, 11.246], [9.304, 4.631, 8.238], [4.519, 5.859, 5.412], [5.155, 7.275, 5.935], [0.322, 10.137, 7.429], [3.089, 10.652, 13.979], [0.973, 8.372, 13.612], [6.736, 7.377, 5.551], [7.473, 7.873, 16.239], [4.384, 8.617, 5.514], [4.37, 9.854, 8.06], [8.008, 7.87, 10.682], [8.586, 5.296, 11.193], [8.191, 6.727, 11.786], [8.979, 3.137, 6.088], [3.95, 6.343, 11.868], [10.008, 3.449, 9.123], [6.62, 6.608, 12.305], [4.706, 6.973, 16.129], [3.572, 3.865, 22.78], [1.805, 7.32, 20.052], [8.816, 2.454, 22.295], [3.574, 2.493, 24.255], [1.825, 4.983, 22.478], [3.652, 8.833, 20.497], [0.074, 3.868, 22.776], [7.084, 3.625, 20.701], [5.242, 2.173, 20.216], [5.352, 5.97, 18.68], [5.321, 2.454, 22.294], [3.57, 7.752, 24.226], [0.113, 1.052, 20.473], [9.526, 3.64, 13.214], [8.852, 8.68, 18.464], [1.827, 10.24, 22.466], [5.291, 7.383, 20.192], [3.467, 1.086, 20.337], [7.073, 5.313, 24.299], [1.713, 8.833, 18.678], [3.569, 5.31, 24.3], [0.076, 9.123, 22.746], [5.321, 6.461, 23.864], [8.821, 4.98, 22.484], [5.305, 11.272, 18.683], [3.579, 10.549, 24.284], [8.826, 1.198, 23.872], [0.089, 10.163, 19.093], [5.321, 4.981, 22.488], [0.075, 5.313, 24.293], [7.076, 9.119, 22.751], [5.574, 8.744, 16.521], [0.072, 7.753, 24.218], [5.318, 7.708, 22.272], [2.11, 3.406, 18.493], [8.841, 7.395, 20.232], [5.33, 10.237, 22.469], [1.825, 7.712, 22.268], [7.08, 1.141, 20.397], [8.279, 3.393, 18.414], [7.07, 2.495, 24.256], [0.077, 10.55, 24.284], [0.075, 2.494, 24.246], [8.853, 2.294, 20.148], [3.577, 9.12, 22.748], [7.07, 7.753, 24.227], [6.978, 4.849, 19.108], [3.723, 4.52, 16.682], [3.556, 6.281, 20.428], [0.015, 3.528, 20.531], [8.817, 7.709, 22.269], [7.079, 10.55, 24.29], [8.886, 11.25, 18.646], [2.168, 6.225, 18.338], [-0.057, 8.872, 20.623], [1.824, 6.461, 23.857], [7.112, 6.302, 20.538], [7.07, 3.867, 22.781], [0.013, 6.377, 20.066], [7.094, 10.166, 19.014], [8.822, 6.461, 23.859], [1.72, 11.301, 18.459], [8.308, 6.264, 18.239], [5.328, 1.199, 23.873], [1.829, 2.456, 22.293], [3.571, 4.85, 18.813], [8.825, 10.238, 22.467], [1.828, 1.199, 23.87], [7.154, 8.867, 20.598], [1.783, 2.307, 20.132], [3.482, 10.108, 18.882], [5.464, 3.434, 18.603], [3.614, 3.616, 20.594], [3.796, 9.744, 16.884], [7.976, 2.272, 14.84], [5.545, 8.683, 18.603], [5.076, 1.583, 14.949], [2.319, 2.083, 16.105], [5.679, 4.675, 14.924], [10.078, 7.328, 16.511], [1.175, 10.611, 12.268], [6.677, 2.147, 16.806], [5.778, 3.127, 13.274], [0.025, 4.807, 17.742], [3.49, 3.91, 12.599], [2.088, 6.235, 9.902], [7.416, 3.036, 11.674], [2.034, 7.91, 16.049], [8.435, 9.765, 14.393]]}, "run_times": ["melt and quench of 2 cells with the learned potential PET-MAD, 64 runs (161 atoms): 2,527 to 5,559 s each on 4 vCPUs (AMD EPYC, Intel Xeon).", "r²SCAN relaxation, 128 runs (161 atoms): 138 to 1,475 s each on 16 vCPUs (AMD EPYC, Intel Xeon).", "HSE06 single point, 4 runs (161 atoms): 414 to 770 s each on 16 vCPUs (AMD EPYC, Intel Xeon)."]}